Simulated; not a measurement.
{"formula": "Ba2Au3ZnIn4", "space_group": "P-4m2", "property": "orbital make-up of the electronic states", "method": {"name": "r²SCAN, with Löwdin's projections of the states", "program": "our DFT code", "known_error": "In our tests on 61 crystals, our DFT code and VASP agreed within 0.05 eV on a centre and 1 point on a share nine times in ten, but another choice of orbitals often changes a share by 10 to 60% of itself, and typically moves a centre by 0.1 eV, or by 0.3 for an early metal's d and 0.7 for a metal's p."}, "notes": ["Our DFT code projects the states on free atoms' orbitals, made orthogonal by Löwdin's method, and our own script averages over energy, so counts and shares are approximate.", "A shell's centre is the mean energy of the middle 80% of its filled states, over all its element's atoms, and its marks are the means around their 10% and 90% points. Its count includes its share of the bonds, so a formally empty shell has one too.", "In our tests against measurement (in arXiv:1505.05245 and arXiv:2007.11150), r²SCAN put the d states of Zn and Cd 1.6 to 3.2 eV too high.", "Energies are from the Fermi level, and states are counted down to −12 eV, or −17 for Ba 5p, Zn 3d, In 5s and In 5p. A shell may have gaps between its marks, so its centre is a mean and needn't be a level. Weight in a distant band can pull a mark far out, and the centre too.", "Densities of states are of both spins, and are converged to about 5%, except beside narrow peaks and in dips. Those at the Fermi level are averaged over about 0.1 eV, so beside a steep edge they take in its tail.", "The rest of the states lies in shells that aren't named, such as most elements' outer s, or in no orbital, as between the atoms. Most metals' empty p shells aren't projected on, so their neighbours' counts and shares take in part of that weight.", "The empty d shell of Ba is projected on for the shares, and not for the counts.", "The d shell of Ba is wide enough to take in part of the neighbours' states, so its weight at the Fermi level can be too high.", "These states are calculated without spin–orbit coupling, which would split Au 5d, Ba 5p and In 5p."], "values": {"filled_shells": {"Ba 5p": {"electrons_per_atom": 6.0, "centre_eV": -13.71, "lower_mark_eV": -13.8, "upper_mark_eV": -13.3}, "Au 5d": {"electrons_per_atom": 9.7, "centre_eV": -4.69, "lower_mark_eV": -5.4, "upper_mark_eV": -3.8}, "Zn 3d": {"electrons_per_atom": 10.0, "centre_eV": -7.38, "lower_mark_eV": -7.6, "upper_mark_eV": -7.1}, "In 5s": {"electrons_per_atom": 1.5, "centre_eV": -5.37, "lower_mark_eV": -7.9, "upper_mark_eV": -1.5}, "In 5p": {"electrons_per_atom": 2.6, "centre_eV": -2.48, "lower_mark_eV": -6.6, "upper_mark_eV": -0.3}}, "states_at_the_fermi_level_per_eV_per_atom": 0.53, "mean_states_per_eV_per_atom_in_ranges_from_the_fermi_level": {"−1.5 to 0 eV": 0.47, "−0.3 to 0 eV": 0.6, "0 to 0.3 eV": 0.48, "0 to 1.5 eV": 0.39}, "shares_at_the_fermi_level_percent": {"In 5p": 53, "Ba 5d": 27, "Au 5d": 5, "In 5s": 4, "the rest": 10}, "states_at_the_fermi_level_per_eV_per_atom_of_its_element": {"Ba 5d": 0.71, "Au 5d": 0.092, "Zn 3d": 0.011, "In 5s": 0.053, "In 5p": 0.71}}, "structure": {"cell": {"a": 4.796, "c": 11.375}, "sites": [["Ba", "2g", 0, 0.5, 0.2445], ["Au", "1a", 0, 0, 0], ["Au", "2g", 0, 0.5, 0.6318], ["Zn", "1b", 0.5, 0.5, 0], ["In", "1c", 0.5, 0.5, 0.5], ["In", "1d", 0, 0, 0.5], ["In", "2g", 0, 0.5, 0.876]], "relaxed_in": "r²SCAN", "starting_structure": "a calculated one from the Alexandria database"}, "ground_state": {"method": "r²SCAN", "program": "our DFT code", "energy_above_hull_meV_per_atom": 28, "magnetic_order": "none"}, "notes_on_the_results": {"notes": ["Within 1.5 eV of the Fermi level the density of states, per eV and atom and averaged over about 0.1 eV, is highest (0.64) at −0.25 eV. It stays above half of that from −1.73 to +1.38 eV, which reaches beyond those 1.5 eV. Within 1.5 eV of the Fermi level it is lowest (0.28) at the upper end of that range."]}, "run_times": {"this_property": ["Our DFT code, r²SCAN single point with density of states, 2 runs (10 atoms, 192 k-points, 1,176-point k-mesh for the density of states): 25 to 35 s each on 16 vCPUs (AMD EPYC).", "Of these, the runs added for the analysis of the shells (methods run: r²SCAN) used 9.3 vCPU-minutes.", "Of these, the runs added for the analysis of the Fermi level (methods run: r²SCAN) used 6.7 vCPU-minutes.", "A calculation may also rest on runs that weren't added for it."]}}